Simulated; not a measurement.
{"formula": "KCaBe2(BO3)2F", "space_group": "P-31c", "property": "dielectric response", "method": {"name": "r²SCAN perturbation theory, at 0 K", "program": "dft", "known_error": "In our tests against measurements, in r²SCAN, electronic permittivities of main-group and closed-shell compounds were typically 4% too high (65 crystals), and static ones under 20 were 4% off (85, mostly measured at room temperature)."}, "notes": ["The indices and the reflectance, at normal incidence, hold well below the gap and above the vibrations, and the polarisability is by Clausius and Mossotti's relation. A single permittivity is a mean over directions, and the single index and the reflectance follow from the mean electronic permittivity. The principal indices are listed lowest first, and the birefringence is their spread.", "Tensors have x along a and y in the plane of a and b, and a Born tensor is that of the atom at its site's listed position, with a row for each direction of the field.", "The listed frequencies are harmonic, at Γ and transverse, with each degenerate set given once. Stability away from Γ wasn't calculated.", "The remaining notes are on the crystal's structure and ground state.", "The gap in r²SCAN is typically 20 to 30% too narrow, by our tests."], "structure": {"cell": {"a": 4.709, "c": 14.563}, "sites": [["K", "2a", 0, 0, 0.25], ["Ca", "2b", 0, 0, 0], ["Be", "4f", "1/3", "2/3", 0.1332], ["B", "4f", "1/3", "2/3", 0.6055], ["O", "12i", 0.0223, 0.3984, 0.6044], ["F", "2c", "1/3", "2/3", 0.25]], "relaxed_in": "r²SCAN", "starting_structure": "a measured one from the Crystallography Open Database"}, "values": {"static_permittivity": 6.83, "electronic_permittivity": 2.57, "ionic_permittivity": 4.26, "refractive_index": 1.6, "principal_refractive_indices": [1.555, 1.626, 1.626], "birefringence": 0.071, "reflectance_below_the_gap": 0.054, "electronic_polarisability_Å3_per_formula_unit": 11.5, "static_permittivity_tensor": [[6.75, 0, 0], [0, 6.75, 0], [0, 0, 7.01]], "electronic_permittivity_tensor": [[2.64, 0, 0], [0, 2.64, 0], [0, 0, 2.42]], "born_charges_e": [{"site": "K", "mean": 1.21, "tensor": [[1.13, 0, 0], [0, 1.13, 0], [0, 0, 1.35]]}, {"site": "Ca", "mean": 2.36, "tensor": [[2.36, -0.09, 0], [0.09, 2.36, 0], [0, 0, 2.38]]}, {"site": "Be", "mean": 1.96, "tensor": [[2.03, 0.14, 0], [-0.14, 2.03, 0], [0, 0, 1.8]]}, {"site": "B", "mean": 2.03, "tensor": [[2.75, 0, 0], [0, 2.75, 0], [0, 0, 0.59]]}, {"site": "O", "mean": -1.72, "tensor": [[-2.06, -0.48, 0.1], [-0.53, -2.0, -0.11], [0.16, -0.04, -1.1]]}, {"site": "F", "mean": -1.22, "tensor": [[-0.88, 0, 0], [0, -0.88, 0], [0, 0, -1.89]]}], "infrared_active_frequencies_cm-1": [60, 106, 148, 184, 186, 229, 263, 293, 332, 359, 484, 510, 637, 638, 742, 817, 818, 1001, 1258, 1259], "permittivity_that_each_adds": [0.24, 0.01, 0.01, 0.48, 0.88, 0.42, 0.55, 0.19, 0.0, 0.05, 0.14, 0.26, 0.23, 0.02, 0.05, 0.36, 0.02, 0.0, 0.0, 0.35], "other_optical_frequencies_cm-1": [77, 139, 145, 154, 167, 188, 221, 247, 299, 316, 342, 365, 408, 417, 488, 602, 638, 639, 639, 655, 780, 783, 789, 821, 822, 1001, 1004, 1005, 1268, 1270], "highest_polar_longitudinal_frequency_cm-1": 1402}, "ground_state": {"method": "r²SCAN", "program": "dft", "energy_above_hull_meV_per_atom": 0, "magnetic_order": "none"}, "notes_on_the_results": {"notes": ["Of the 4.26 that the ions add to the mean permittivity, 0.88 comes from the vibration at 186 cm⁻¹ (kinetic energy 45% O, 29% Ca and 23% K), 0.55 from that at 263 cm⁻¹ (67% Ca and 20% O) and 0.48 from that at 184 cm⁻¹ (78% K and 14% O). The lowest vibration that adds 0.1 or more is at 60 cm⁻¹ (52% O and 31% Ca), and adds 0.24. The polar vibrations' mean frequency, weighted by what each adds and taken over inverse squares, is 182 cm⁻¹.", "The lowest optical vibration's kinetic energy is 52% O and 31% Ca, and the highest one's 74% B and 26% O.", "The structure's symmetry forbids piezoelectricity."]}, "run_times": {"this_property": ["r²SCAN DFPT Γ-point phonons, permittivity and Born charges with their ground state (26 atoms, 48 k-points, further k-points of its own for the field's response): 40 s on 16 vCPUs (AMD EPYC)."]}}